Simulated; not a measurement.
{"formula": "Cu2In2SeS3", "space_group": "C2", "property": "lattice thermal conductivity", "of": {"temperature_K": 600}, "method": {"name": "the phonons' Boltzmann equation with three-phonon, four-phonon and isotope scattering, and wave-like tunnelling between branches, on forces from r²SCAN", "program": "The DFT code, phono3py 4.13 and FourPhonon 1.3, with our own scripts for the force constants", "known_error": "In our tests near 300 K, some in PBEsol, crystals that were too anharmonic for this method or had imaginary modes came out at 0.3 to 4 times the measured value."}, "notes": ["Se and S are ordered here on sites with like surroundings, over which a real sample may mix them at random. The conductivity is the ordered model's. Scattering by disorder is left out, so the disordered alloy's may be several times lower, above all where it mixes unlike masses.", "Wavevectors q are in the reciprocal axes of the conventional cell.", "The remaining notes are on the crystal's structure and ground state.", "r²SCAN puts Cu's and Ag's filled d levels too high, so such a compound's gap is typically 0.6 to 1.1 eV too narrow, and can close."], "caution": "Some of these results are doubtful; see the notes after them.", "values": {"conductivity_W_per_m_K": null}, "structure": {"cell": {"a": 12.565, "b": 5.593, "c": 5.586, "beta": 116.28}, "sites": [["Cu", "4c", 0.1324, 0, 0.3984], ["In", "4c", 0.1263, 0.4805, 0.8717], ["Se", "2a", 0, 0.7727, 0], ["S", "2b", 0, 0.2086, 0.5], ["S", "4c", 0.25, 0.7368, 0.7243]], "relaxed_in": "r²SCAN", "starting_structure": "a calculated one from the Open Quantum Materials Database"}, "ground_state": {"method": "r²SCAN", "program": "dft", "energy_above_hull_meV_per_atom": 3, "magnetic_order": "none"}, "notes_on_the_results": {"notes": ["The conductivity isn't settled, since in displacements as large as thermal motion's at 600 K the cubic forces are 32.3% of the harmonic ones, and we trust force constants of the lattice at rest only up to 30%. Its phonons' widths are on average 7.7% of their frequencies. The fitted force constants give no imaginary phonon.", "The solution itself came to 2.98 W/(m K), as a mean over directions. That and the figures below may be far off, and count as no values. In our tests, crystals that were too anharmonic mostly came out at 0.4 to 0.9 times their measured conductivities, but CuI at 4 times. The force constants were fitted to the forces in 178 randomly displaced supercells, without the long-range forces of Born charges, for which the crystal's gap in r²SCAN is too narrow.", "By direction, the solution came to 3.25 W/(m K) along a, 2.72 along b and 3.07 along c, and its principal values are 2.72, 2.97 and 3.25. The lowest lies along b.", "The heat capacity is 1.85 MJ/(m³ K). In displacements as large as classical thermal motion's, the cubic forces are 32% of the harmonic ones. The strongest bonds set that figure, which says little of a loosely held atom. Over all the modes, most of which carry little heat, the phonons' widths are on average 7.7% of their frequencies, and would be 3.4% without four-phonon scattering. Four-phonon collisions make 27% of the scattering of those that carry the heat.", "Half of the heat is carried by phonons below 29 cm⁻¹, and nine tenths below 55, in a spectrum that reaches 321 and whose widest gap runs from 213 to 249. Half is carried by free paths of over 86 nm, in modes that hold 0.36% of the heat capacity. Half is carried by phonons that are faster than 2.3 km/s, and half by those that live longer than 36 ps. These medians follow whichever modes still carry the heat, so more scattering can raise them.", "By frequency, 24% of the heat is carried below 20 cm⁻¹, and from there, in steps of 10 cm⁻¹, the shares are 29, 19, 12, 7, 2 and 2%, with 5% above 80. By branch, counted from the lowest at each wavevector, the first 6 carry 37, 33, 21, 1, 1 and 1%, and the other 18 together 6%.", "These are the 8 modes with the largest shares of the heat on this mesh of 1,210 wavevectors, each with its number of equivalent wavevectors, its frequency, speed and lifetime, and their joint share: branch 3 at q = (1/5, 0, −1/11), ×2, 29 cm⁻¹, 4.5 km/s, 64 ps, 3.4%; branch 3 at q = (0, 1/11, 0), ×2, 23 cm⁻¹, 4.2 km/s, 66 ps, 2.8%; branch 1 at q = (0, 0, 1/11), ×2, 12 cm⁻¹, 2.7 km/s, 150 ps, 2.8%; branch 3 at q = (0, 0, 1/11), ×2, 28 cm⁻¹, 4.5 km/s, 52 ps, 2.7%; branch 3 at q = (1/5, 0, 0), ×2, 25 cm⁻¹, 4.2 km/s, 60 ps, 2.6%; branch 2 at q = (0, 1/11, 1/11), ×4, 19 cm⁻¹, 2.6 km/s, 86 ps, 2.6%; branch 1 at q = (0, 1/11, 0), ×2, 14 cm⁻¹, 2.5 km/s, 140 ps, 2.2%; branch 3 at q = (1/5, 1/11, −1/11), ×4, 39 cm⁻¹, 4.5 km/s, 25 ps, 2.2%. The modes nearest Γ also stand for the longer waves that the mesh misses, so their shares, and those of the lowest frequencies, depend on the mesh. The four-phonon rates are sampled at random, so the lifetime and share of a mode that is scattered mostly that way can be far off.", "It would be 37% higher without four-phonon scattering, the same with one isotope of each element, and the same by relaxation times, which treat every collision as resisting the flow. Tunnelling between modes gives 6% of it, or 0.17 W/(m K), which is left out of the shares of the heat above. Our own correction for the longest sound waves, which phono3py's mesh samples poorly, gives 17% of the conductivity. In grains of 100 nm, whose walls scatter every phonon, it is 1.65 W/(m K), or 55% as much. Of the heat in those grains, tunnelling aside, half is carried below 39 cm⁻¹ and nine tenths below 76, and the lowest three branches carry 85%. With the bulk crystal's tunnelling, the conductivity within such a grain is 1.77 W/(m K) along a, 1.54 along b and 1.64 along c. Tunnelling isn't calculated again for the mean values without four-phonon scattering, with one isotope of each element and in grains, but is held at 0.17 W/(m K).", "By the fitted force constants, the lowest optical mode at Γ is 67 cm⁻¹, with 56% of its kinetic energy on Cu, 24% on In and 12% on Se; and the lowest mode of the waves that double the cell, at q = (1/2, 1/2, 1/2), is 47 cm⁻¹, with 58% of its kinetic energy on In, 20% on Se and 12% on Cu.", "At 600 K its phonons are strongly damped. Heat then also shifts their frequencies, which is left out, and can change the value by a third or more.", "A separate calculation of its harmonic spectrum, by frozen waves, found no imaginary mode at its own wavevectors."]}, "run_times": {"this_property": ["Drawing of randomly displaced supercells: 1 s on 4 vCPUs (AMD EPYC).", "r²SCAN single point, 182 runs: from 12 s (24 atoms, 32 k-points) to 68 s (40 atoms, 4×4×4 k-mesh) on 16 vCPUs, summing to 85 min.", "phono3py and FourPhonon, phonon Boltzmann transport with three-phonon scattering and randomly sampled four-phonon processes, after a fit of force constants to given forces (8 atoms, 1,210 three-phonon q-points): 6.6 min on 16 vCPUs (AMD EPYC).", "Together these used 25 vCPU-hours."]}}